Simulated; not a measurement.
{"formula": "Mg3Al14O24", "space_group": "Cm", "property": "point defect", "of": {"defect": "N on O's site", "site": ["O", "2a", 0.9242, 0, 0.3048]}, "method": {"name": "HSE06 supercell at one k-point, with the atoms held where r²SCAN left them after a search in PBEsol, and corrected for its size", "program": "VASP 6.6.1, with our DFT code for the band gap and the permittivities, and pydefect 0.10.1 for the correction", "known_error": "Only two deep acceptors' levels were checked, which were 0.06 and 0.13 eV deeper than measured."}, "notes": ["Charges from +1 to −1 were calculated, in a supercell of 82 atoms whose images lie 9.7 Å apart. There, at one mean-value k-point, away from Γ, VASP relaxed eleven defect structures with PBEsol, and then, with r²SCAN, the best at each charge that the defect held. A relaxation stops, often at its first step in the second functional, once it is predicted to gain under 4 meV more in the first or 8 meV in the second, and that gain is counted. One that runs out of steps may have up to 50 meV left. The size correction (after Kumagai and Oba) uses a static permittivity of 8.1 to 8.6 by axis. Of three sites it is on the one that is lowest at a charge of −1, by 0.67 and 1.46 eV in PBEsol. Its other charges were started only there, and on another site its levels may differ. Of the 18 sites that O has, only three were calculated.", "Only the nearest neighbours are listed, so longer bonds may be left out.", "The remaining notes are on the crystal's structure and ground state.", "The gap in r²SCAN is typically 20 to 30% too narrow, by our tests."], "caution": "Some of these results are doubtful; see the notes after them.", "structure": {"cell": {"a": 18.573, "b": 5.679, "c": 8.019, "beta": 114.62}, "sites": [["Mg", "2a", 0, 0, 0], ["Mg", "2a", 0.1724, 0, 0.4174], ["Mg", "2a", 0.5067, 0, 0.755], ["Al", "2a", 0.0913, 0, 0.7106], ["Al", "2a", 0.3333, 0, 0.3383], ["Al", "2a", 0.4166, 0, 0.0467], ["Al", "2a", 0.588, 0, 0.2076], ["Al", "2a", 0.668, 0, 0.672], ["Al", "2a", 0.752, 0, 0.3736], ["Al", "2a", 0.8396, 0, 0.0851], ["Al", "2a", 0.9195, 0, 0.5448], ["Al", "4b", 0.004, 0.2481, 0.3804], ["Al", "4b", 0.1732, 0.2453, 0.0374], ["Al", "4b", 0.3337, 0.242, 0.7231], ["O", "2a", 0.0773, 0, 0.462], ["O", "2a", 0.0963, 0, 0.953], ["O", "2a", 0.2467, 0, 0.1356], ["O", "2a", 0.2669, 0, 0.6333], ["O", "2a", 0.4134, 0, 0.8079], ["O", "2a", 0.4235, 0, 0.2989], ["O", "2a", 0.5816, 0, 0.4526], ["O", "2a", 0.5979, 0, 0.9872], ["O", "2a", 0.7517, 0, 0.1263], ["O", "2a", 0.7557, 0, 0.6238], ["O", "2a", 0.9064, 0, 0.7604], ["O", "2a", 0.9242, 0, 0.3048], ["O", "4b", 0.0005, 0.2216, 0.608], ["O", "4b", 0.0052, 0.2798, 0.151], ["O", "4b", 0.1614, 0.2519, 0.7937], ["O", "4b", 0.1711, 0.2807, 0.279], ["O", "4b", 0.3358, 0.2706, 0.4615], ["O", "4b", 0.3471, 0.2528, 0.9654]], "relaxed_in": "r²SCAN", "starting_structure": "a calculated one from the Materials Project"}, "values": {"host_band_gap_eV": 6.43, "stable_charges": [0, -1], "transition_levels": [{"charges": "0/-1", "above_valence_band_eV": 1.54, "below_conduction_band_eV": 4.89}]}, "ground_state": {"method": "r²SCAN", "program": "our DFT code", "energy_above_hull_meV_per_atom": 21, "magnetic_order": "none"}, "notes_on_the_results": {"notes": ["VASP then ran HSE06 on two of the defect's structures and on the perfect cell, with the atoms held. Those are the states that were stable in r²SCAN or might become so, and the hybrid hasn't tested any other charge. The valence-band top is the perfect cell's highest level, moved by r²SCAN's step from its k-point to the true top, and the gap of 6.4 eV is HSE06's by our DFT code.", "As the Fermi level rises through the gap, the defect's charge goes from 0 to −1. (0/−1) lies 1.54 eV above the valence-band top and 4.89 eV below the conduction-band bottom. No positive state was found to be stable in the gap.", "Counting from the valence-band top, the study from r²SCAN's energies, in the same gap, has (0/−1) at 1.73 eV.", "At a charge of −1, it has 4 Al at 1.79 to 1.89 Å, where O had 4 Al at 1.81 to 1.96 Å. At a charge of 0, with one unpaired electron and 70% of the atoms' spin on one N, it has 4 Al at 1.85 to 2.07 Å, where O had 4 Al at 1.81 to 1.96 Å.", "HSE06 often makes so wide a gap too narrow, by a few tenths of an eV or, in the widest, by over 2 eV, so levels may lie further from one edge or both than is given, and one just inside the true gap may be missed."]}, "run_times": {"this_property": ["Our DFT code, r²SCAN single point (41 atoms, 24 k-points): 41 s on 4 vCPUs (Intel Xeon).", "Our DFT code, HSE06 single point (41 atoms, 16 k-points): 83 s on 16 vCPUs (AMD EPYC).", "Our DFT code, r²SCAN single point with band energies (41 atoms, 48 k-points, bands at 4 k-points): 14 s on 16 vCPUs (AMD EPYC).", "Our DFT code, r²SCAN DFPT Γ-point phonons, permittivity and Born charges with their ground state (41 atoms, 24 k-points, further k-points of its own for the field's response): 1.9 min on 16 vCPUs (AMD EPYC).", "pydefect, finite-size charge corrections, 11 runs: 1 to 3 s each on 4 vCPUs (AMD EPYC), summing to 23 s.", "Its runs, timed or not, include those on the perfect crystal, and the semilocal search for the defect's structures."]}}